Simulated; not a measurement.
{"formula": "KCl", "space_group": "Fm-3m", "property": "relaxed structure and ground state", "method": {"name": "vdW-DF-cx", "program": "VASP 6.6.1", "in_general": "The crystal is relaxed with density functional theory in VASP, a plane-wave PAW code, using vdW-DF-cx, a nonlocal van der Waals functional, with spin. DFT starts from a learned potential's guess (PET-MAD or PET-OMat) where that lies near the starting structure, and from the starting structure too where the guess goes far. A few collinear magnetic orders are tried wherever a moment survives, and the relaxation keeps the starting symmetry unless such an order lowers it. All this is at 0 K, for perfectly ordered crystals, without zero-point energy, spin–orbit coupling or a Hubbard U. VASP gives the energies, forces and stresses, and our own optimiser moves the atoms and the cell, with the stress corrected for the finite cutoff."}, "values": {"volume_Å3_per_atom": 31.15, "density_g_per_cm3": 1.99, "formation_energy_eV_per_atom": -2.118, "band_gap_eV": 5.3, "least_direct_gap_eV": 5.3, "magnetic_order": "none"}, "structure": {"cell": {"a": 6.293}, "sites": [["K", "4a", 0, 0, 0], ["Cl", "4b", 0.5, 0.5, 0.5]], "relaxed_in": "vdW-DF-cx", "starting_structure": "a measured one from the Crystallography Open Database", "before_relaxation": {"space_group": "Fm-3m", "cell": {"a": 6.288}, "sites": [["K", "4a", 0, 0, 0], ["Cl", "4b", 0.5, 0.5, 0.5]]}}, "measured": ["Measured at 298 K: a = 6.288 Å (Walker et al., American Mineralogist 89, 204, 2004; COD 9003112). The relaxed volume is 0.2% larger."], "notes_on_the_results": {"notes": ["Relaxed KCl: space group Fm-3m, 2 atoms in the primitive cell, 31.15 Å³ per atom, 1.99 g/cm³", "Neighbours: K has 6 Cl at 3.15 Å [KCl₆ octahedron]. Cl has 6 K at 3.15 Å.", "Formation energy: −2.118 eV per atom, from bcc K (space group Im-3m) and Cl₂ molecules.", "Magnetism: no moments survive from a start with parallel spins.", "Band gap (vdW-DF-cx): 5.30 eV, direct, at Γ."]}, "run_times": {"this_calculation": ["VASP, vdW-DF-cx single point, 2 runs (2 atoms): 8 s (7×7×7 k-mesh) and 11 s (4×4×4 k-mesh, spin-polarised, light settings) on 16 vCPUs (AMD EPYC).", "The learned potential PET-OMat, finite-difference Hessian to precondition DFT's relaxation (2 atoms): 11 s on 4 vCPUs (Intel Xeon).", "VASP, vdW-DF-cx relaxation (2 atoms, 4×4×4 k-mesh, 3 steps): 23 s on 16 vCPUs (AMD EPYC).", "VASP, vdW-DF-cx single point with band energies (2 atoms, 5×5×5 k-mesh, bands at 49 k-points): 17 s on 16 vCPUs (AMD EPYC).", "Together these used 16 vCPU-minutes."]}}